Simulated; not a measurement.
{"reaction": "TiCl3(OMe) → TiHCl3 + HCHO", "what": "β-Hydride elimination from OMe in trichloro(methoxo)titanium, in the gas", "ligands": {"OMe": "methoxo"}, "about": "Each species is calculated as one uncharged molecule in vacuum, in its lowest form found, whatever its form in a real solid, liquid or vapour. Molecules are chosen to fill series, and some have never been made.", "series": ["β-Hydride elimination from OMe in MCl3(OMe), in the gas", "β-Hydride elimination from X in TiCl3X, in the gas", "β-Hydride elimination from OMe in Ti(OMe)Z3, in the gas"], "method": {"program": "The DFT code, in Gaussian basis sets, with all electrons and scalar relativity (X2C).", "structures": "Shapes, conformers and spins were searched with the learned potential OrbMol-v2. The lowest few of each spin were then relaxed in PBE0-D3(BJ), which also gave the harmonic vibrations. That used x2c-TZVPPall on C and H, and the energies' basis on other atoms.", "energies": "Single points on those structures, each with a search for lower electronic states, in x2c-TZVPPall (quadruple zeta from K on) with added diffuse functions, and with no counterpoise correction. Open shells are unrestricted, and so is a singlet where that lowers it. Each species has the spin that is lowest in ωB97M-V, which is the main method. ωB97M(2) is a double hybrid.", "CCSD(T)": "On restricted Hartree–Fock orbitals, in x2c-TZVPPall, plus MP2's change on going to x2c-QZVPPall with added diffuse functions. Hf to Hg instead have cc-pwCVTZ-PP and cc-pwCVQZ-PP, with core potentials. The valence is correlated, with any shells just under it, and the rest is frozen. It isn't extrapolated to a complete basis.", "thermal_terms": "An ideal gas at 1 bar, of rigid rotors with PBE0-D3(BJ)'s unscaled harmonic vibrations. The entropy of modes under about 100 cm⁻¹ is damped by Grimme's formula. Only one conformer counts, so entropies and free energies of floppy molecules are rough. All the methods share these terms, and the spin–orbit shift.", "charges_and_bond_orders": "Intrinsic charges and spin populations come from the DFT code's own form of intrinsic atomic orbitals, and bond orders are Wiberg–Mayer indices in similar orbitals.", "spin_orbit_coupling": "Only degenerate radicals' first-order lowering is counted, from their PBE0 orbitals, or for a free atom from the DFT code's built-in PBE atom."}, "check_against_measurements": "This kind of step is unchecked, as the check had no such case. On 16 measured enthalpies of reductive elimination (of H2, CH4, SiH4 or a halogen, mostly from groups 13 and 14), ωB97M-V is off by a mean of 11 kJ/mol (3.7%), and passes the marks that were set beforehand.", "check_of_the_search": "Of 139 random reactions that were searched again, with 2.5 times the effort and other random starts, 0 of 263 species and 2 of 32 saddles came out over 4 kJ/mol lower. The largest fall in a barrier was 41 kJ/mol (13%). The reaction enthalpies moved by a mean of 0.1 kJ/mol (0.04%). That leaves out 1 whose repeat hadn't ended.", "products_less_reactants": {"enthalpy_at_298_K_kJ_per_mol": {"ωB97M-V": 265.6, "PBE0-D3(BJ)": 285.0, "r²SCAN-D4": 291.8, "ωB97M(2)": 280.3, "CCSD(T)": 275.1}, "agreement": "The 5 values agree on its sign. They span 26 kJ/mol, or 10% of ωB97M-V's.", "its_parts_kJ_per_mol": {"ωB97M-V electronic energy": 287.7, "spin–orbit shift": 0.0, "PBE0-D3(BJ) zero-point energy": -23.4, "heating to 298 K": 1.2}, "PBE0-D3(BJ)_entropy_at_298_K_J_per_mol_K": 152, "ωB97M-V_Gibbs_energy_at_1_bar_kJ_per_mol": {"298 K": 220, "500 K": 187, "700 K": 153}, "D3(BJ)_dispersion's_part_of_PBE0's_value_kJ_per_mol": 7.0}, "barrier": {"path": "One step, in the reactant's spin, in which a hydrogen moves from the ligand's β carbon to the centre, through a four-membered ring. No other mechanism was searched, and one may be faster.", "search": "It's the lowest found in 16 tries with the learned potential OrbMol-v2, refined in PBE0-D3(BJ). It was followed downhill to both sides in PBE0-D3(BJ) too.", "check_against_measurements": "This reaction counts as unchecked, as the check had too few cases like it. A check on 9 measured activation energies (of β-hydride elimination from alkyls of B, Al and Ga, and of the decay of SiH4, Si2H6 and GeH4) missed its marks, as only 5 gave a saddle in PBE0. With ωB97M-V added for such saddles, 9 of the same cases give one, and ωB97M-V is off by a mean of 10 kJ/mol (6.3%), and most on Si2H6, whose saddle lies under its products. Its changes between like molecules are 83% off, and too few are clear for a verdict.", "notes": ["In enthalpy the saddle lies below the separate products, so parting those takes more than this barrier."], "from_the_separate_reactants_to_the_saddle_without_tunnelling": {"enthalpy_at_298_K_kJ_per_mol": {"ωB97M-V": 256.0, "PBE0-D3(BJ)": 270.9, "r²SCAN-D4": 271.2, "ωB97M(2)": 266.7, "CCSD(T)": 262.5}, "agreement": "The 5 values agree on its sign. They span 15 kJ/mol, or 6% of ωB97M-V's.", "its_parts_kJ_per_mol": {"ωB97M-V electronic energy": 273.5, "spin–orbit shift": 0.0, "PBE0-D3(BJ) zero-point energy": -16.0, "heating to 298 K": -1.5}, "PBE0-D3(BJ)_entropy_at_298_K_J_per_mol_K": 1, "ωB97M-V_Gibbs_energy_at_1_bar_kJ_per_mol": {"298 K": 256, "500 K": 254, "700 K": 252}, "D3(BJ)_dispersion's_part_of_PBE0's_value_kJ_per_mol": -3.0}, "saddle_in_PBE0-D3(BJ)": {"imaginary_wavenumber_cm⁻¹": 320, "breaking": [{"bond": "C–H", "length_Å": 2.241, "order": 0.07}, {"bond": "Ti–O", "length_Å": 2.2, "order": 0.27}], "forming": [{"bond": "Ti–H", "length_Å": 1.697, "order": 0.76}], "moving_hydrogen's_intrinsic_charge_e": -0.23, "centre's_intrinsic_charge_e": 1.17, "atoms_Å": "Ti 0.000 0.000 0.000; Cl -1.603 -0.568 -1.391; Cl -0.623 2.000 0.607; Cl 2.086 0.325 -0.603; C -0.081 -2.571 1.092; O 0.531 -2.131 0.134; H 0.450 -3.123 1.881; H -0.343 -0.407 1.612; H -1.174 -2.501 1.167"}}, "rates": {"method": "Transition-state theory for this one path, with no tunnelling or recrossing. It's capped where the step or its reverse would outrun the collisions of hard spheres 5 Å across. It's the forward rate alone, in the high-pressure limit, so a small molecule at a reactor's pressure can be far slower, and a surface far faster. The rates aren't checked against measurements, and an error of 10 kJ/mol changes one 8-fold at 300 °C. The methods share their entropies, whose error can be tenfold too, and isn't in the spread.", "200 °C": {"log10_of_the_rate_per_s": {"ωB97M-V": -15.1, "PBE0-D3(BJ)": -16.7, "r²SCAN-D4": -16.7, "ωB97M(2)": -16.3, "CCSD(T)": -15.8}, "spread_across_methods_in_powers_of_ten": 1.7, "in_ωB97M-V": {"set_by": "the saddle", "ΔH_kJ_per_mol": 256, "log10_of_the_prefactor_of_exp(−ΔH/RT)_per_s": 13.2}}, "300 °C": {"log10_of_the_rate_per_s": {"ωB97M-V": -10.0, "PBE0-D3(BJ)": -11.3, "r²SCAN-D4": -11.4, "ωB97M(2)": -11.0, "CCSD(T)": -10.6}, "spread_across_methods_in_powers_of_ten": 1.4, "in_ωB97M-V": {"set_by": "the saddle", "ΔH_kJ_per_mol": 256, "log10_of_the_prefactor_of_exp(−ΔH/RT)_per_s": 13.3}}, "400 °C": {"log10_of_the_rate_per_s": {"ωB97M-V": -6.4, "PBE0-D3(BJ)": -7.6, "r²SCAN-D4": -7.6, "ωB97M(2)": -7.2, "CCSD(T)": -6.9}, "spread_across_methods_in_powers_of_ten": 1.2, "in_ωB97M-V": {"set_by": "the saddle", "ΔH_kJ_per_mol": 256, "log10_of_the_prefactor_of_exp(−ΔH/RT)_per_s": 13.5}}}, "species": [{"species": "TiCl3(OMe)", "name": "trichloro(methoxo)titanium", "formula": "CH3Cl3OTi", "spin": "singlet", "starts_relaxed": {"by the learned potential": 16, "by DFT, until clearly higher": 1}, "in_PBE0-D3(BJ)": {"bonds_to_the_centre": [{"ligand": "Cl", "count": 3, "distances_Å": {"Ti–Cl": 2.189}, "bond_order": 0.99, "relaxed_force_constant_N_per_m": 247, "ligand's_intrinsic_charge_e": -0.36}, {"ligand": "OMe", "count": 1, "distances_Å": {"Ti–O": 1.718}, "bond_order": 1.22, "relaxed_force_constant_N_per_m": 527, "ligand's_intrinsic_charge_e": -0.18}], "angles_degrees": {"Cl–Ti–Cl": [110], "Cl–Ti–O": [108, 109]}, "centre's_charge_e": {"intrinsic": 1.26, "Bader": 2.14}, "dipole_moment_D": 3.69, "highest_filled_level_eV": -9.08, "orbital_gap_eV": 6.19, "zero_point_energy_kJ_per_mol": 121.2, "entropy_at_298_K_J_per_mol_K": 402, "strongest_harmonic_infrared_bands_[cm⁻¹,km/mol]": [[495, 330], [644, 62], [1230, 517], [3041, 42], [3127, 21]], "atoms_Å": "Ti 0.000 0.000 0.000; Cl -1.334 -0.344 -1.701; Cl -0.525 1.867 1.014; Cl 2.083 0.056 -0.668; C -0.341 -2.379 1.978; O -0.184 -1.301 1.107; H 0.619 -2.883 2.107; H -0.694 -2.016 2.945; H -1.068 -3.079 1.563"}}, {"species": "TiHCl3", "name": "trichlorohydridotitanium", "formula": "HCl3Ti", "spin": "singlet", "starts_relaxed": {"by the learned potential": 16, "by DFT, until clearly higher": 3}, "in_PBE0-D3(BJ)": {"bonds_to_the_centre": [{"ligand": "H", "count": 1, "distances_Å": {"Ti–H": 1.659}, "bond_order": 0.88, "relaxed_force_constant_N_per_m": 193, "ligand's_intrinsic_charge_e": -0.21}, {"ligand": "Cl", "count": 3, "distances_Å": {"Ti–Cl": 2.163}, "bond_order": 1.07, "relaxed_force_constant_N_per_m": 265, "ligand's_intrinsic_charge_e": -0.32}], "angles_degrees": {"Cl–Ti–Cl": [115, 116], "Cl–Ti–H": [103]}, "centre's_charge_e": {"intrinsic": 1.16, "Bader": 1.99}, "dipole_moment_D": 0.17, "highest_filled_level_eV": -9.65, "orbital_gap_eV": 6.21, "zero_point_energy_kJ_per_mol": 27.7, "entropy_at_298_K_J_per_mol_K": 336, "strongest_harmonic_infrared_bands_[cm⁻¹,km/mol]": [[114, 4], [404, 9], [452, 59], [573, 292], [1842, 123]], "atoms_Å": "Ti 0.000 0.000 0.000; H 0.394 -1.609 0.091; Cl 0.156 0.405 -2.119; Cl 1.512 0.925 1.239; Cl -2.007 0.037 0.805"}}, {"species": "HCHO", "name": "formaldehyde", "formula": "CH2O", "smiles": "C=O", "spin": "singlet"}], "run_times": ["search over shapes, conformers and spins, with the learned potential OrbMol-v2, 3 runs (4 to 9 atoms): 12 to 27 s each on 4 vCPUs (AMD EPYC, Intel Xeon).", "PBE0-D3(BJ) relaxations and vibrations, in the DFT code, 3 runs (4 to 9 atoms): 8 to 271 s each on 4 vCPUs (AMD EPYC).", "single points in four functionals, with PBE0's charges and bond orders, in the DFT code, 4 runs (4 to 9 atoms): 11 to 110 s each on 4 vCPUs (AMD EPYC).", "CCSD(T) in a triple-zeta basis, and MP2 in a quadruple-zeta one, in the DFT code, 2 runs (9 atoms): 70 to 80 s each on 16 vCPUs (AMD EPYC).", "CCSD(T) in a triple-zeta basis, and MP2 in a quadruple-zeta one, in the DFT code (5 atoms): 16 s on 8 vCPUs (AMD EPYC).", "CCSD(T) in a triple-zeta basis, and MP2 in a quadruple-zeta one, in the DFT code (4 atoms): 4 s on 4 vCPUs (AMD EPYC).", "search for the saddle point, with the learned potential OrbMol-v2 (9 atoms): 97 s on 4 vCPUs (AMD EPYC).", "PBE0-D3(BJ) saddle search and vibrations, in the DFT code (9 atoms): 780 s on 4 vCPUs (AMD EPYC)."]}